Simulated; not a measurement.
{"formula": "K3AgCu2F9", "space_group": "P-1", "property": "Bader charges", "method": {"name": "r²SCAN+U (U = 3 eV on Cu), with Bader's analysis of the density", "program": "our DFT code", "known_error": "In our tests on over 100 crystals, our DFT code's and VASP's mean charges of an element differed by 0.01 e in the median, and by about 0.3 e at most, in perchlorates, where our DFT code's match a calculation with all the electrons."}, "notes": ["Sites are numbered by element in the order of the structure's list, and are given only where an element's atoms differ by 0.05 e or more.", "A Bader charge is not an oxidation state: in a salt it's usually smaller, and in an alloy it also counts how the atoms share the space.", "Our own script averages the atoms' charges, and gives any maximum of the density on a bond between two like atoms of a non-metal or metalloid to those atoms.", "The remaining notes are on the crystal's structure and ground state.", "r²SCAN+U can choose the wrong magnetic order, or give one to a crystal that really has none.", "Where Cu is beyond divalent, the gap and the moments can be false: r²SCAN with a U gave both to LaCuO₃, whose films are paramagnetic metals (Wang et al., arXiv:2504.07369, 2025).", "With a U, an order of the d orbitals can distort a crystal far more than it really does."], "caution": "The crystal's structure or ground state is in some doubt; see the notes after the results.", "values": {"mean_charges_e": {"K": 0.9, "Ag": 1.2, "Cu": 1.46, "F": -0.76}, "charges_of_unlike_sites_e": {"F1": -0.76, "F2": -0.81, "F3": -0.78, "F4": -0.74, "F5": -0.74, "F6": -0.77}, "mean_basin_volumes_Å3": {"K": 18.5, "Ag": 14.6, "Cu": 8.4, "F": 13.9}}, "structure": {"cell": {"a": 5.752, "b": 5.847, "c": 7.214, "alpha": 89.11, "beta": 89.45, "gamma": 60.76}, "sites": [["K", "1a", 0, 0, 0], ["K", "2i", 0.3475, 0.3245, 0.673], ["Ag", "1b", 0, 0, 0.5], ["Cu", "2i", 0.317, 0.3437, 0.1558], ["F", "1c", 0, 0.5, 0], ["F", "1d", 0.5, 0, 0], ["F", "1e", 0.5, 0.5, 0], ["F", "2i", 0.1332, 0.198, 0.3142], ["F", "2i", 0.1367, 0.6871, 0.3138], ["F", "2i", 0.4009, 0.7944, 0.6769]], "relaxed_in": "r²SCAN+U (U = 3 eV on Cu)", "starting_structure": "a calculated one from the Alexandria database"}, "ground_state": {"method": "r²SCAN+U", "program": "our DFT code", "energy_above_hull_meV_per_atom": 20, "magnetic_order": "antiferromagnetic"}, "notes_on_the_results": {"notes": ["The remaining notes are on the crystal's structure and ground state.", "The crystal's relaxation began in space group P-3m1 with 15 atoms in the primitive cell, and didn't keep that symmetry.", "The crystal has moments on Ag, which has no U, and in our tests on such compounds the gap in r²SCAN+U was typically a third of HSE06's."]}, "run_times": {"this_property": ["Our DFT code, r²SCAN+U single point with Bader charges (30 atoms, 90 k-points, spin-polarised): 2.4 min on 16 vCPUs (Intel Xeon)."]}}